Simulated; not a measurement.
{"formula": "BaLa2Cr2TiO9", "space_group": "Cmmm", "property": "phonon spectrum", "method": {"name": "harmonic phonons by finite displacements in r²SCAN+U", "program": "Our DFT code for the forces and phonopy 4.13 for the interpolation, with our own scripts for the force constants and sums", "known_error": "In our tests of r²SCAN, 11 of 136 crystals with a measured structure had an imaginary mode, and in 7 crystals whose lowest mode was at 20i to 73i cm⁻¹, VASP's lay within 9 cm⁻¹ of it."}, "notes": ["The force constants are from frozen waves at 6 distinct wavevectors, on a superlattice that is at least 7 Å across.", "The LO–TO splitting is from Born charges and ε∞ found by perturbation theory in our DFT code with PBEsol+U, on the crystal as relaxed in PBEsol+U, with a U of 2.8 eV on Cr, so the longitudinal modes and the highest frequency are less sure than the rest.", "The zone's boundary is listed only where a wave doubles the cell.", "The dispersion's lines are in the reciprocal axes of the conventional cell, and run from Γ up to the wave that doubles the primitive cell. A point with * is interpolated, which is least sure for the lowest branches, and can make a real mode imaginary. At ζ = 0 the longitudinal modes have their shift for that direction. On a superlattice under 10 Å across, a low mode with * can be off by half or more, as one was in our test of HfVGe.", "A negative frequency is an imaginary one.", "Wavevectors q are in the reciprocal axes of the conventional cell. After ≡ comes the shortest equivalent one.", "The remaining notes are on the crystal's structure and ground state.", "In our tests on oxides, the gap in r²SCAN with a U missed measured ones by 0.5 eV on average, and was about as often too wide as too narrow.", "r²SCAN+U can choose the wrong magnetic order, or give one to a crystal that really has none."], "caution": "Some of these results are doubtful; see the notes after them.", "values": {"has_imaginary_modes": true, "most_imaginary_frequency_cm-1": -152, "most_imaginary_at": "q = (1, 0, 1/2) ≡ (0, 1, 1/2)", "highest_frequency_cm-1": 798, "optical_frequencies_at_gamma_cm-1": [50, 65, 73, 74, 86, 99, 127, 135, 143, 143, 178, 187, 228, 230, 239, 240, 242, 262, 283, 283, 287, 289, 309, 337, 346, 348, 353, 381, 385, 400, 411, 481, 489, 523, 541, 571, 578, 579, 588, 625, 749, 756], "frequencies_at_zone_boundary_cm-1": {"q = (1, 0, 1/2) ≡ (0, 1, 1/2)": [-152, -120, -102, 56, 86, 88, 100, 111, 114, 119, 133, 141, 177, 188, 202, 204, 217, 228, 245, 263, 335, 347, 348, 349, 354, 363, 374, 376, 393, 394, 400, 409, 415, 419, 487, 518, 531, 562, 568, 589, 613, 620, 733, 762, 798], "q = (0, 0, 1/2)": [-142, 14, 51, 72, 72, 87, 88, 89, 121, 123, 131, 134, 135, 171, 172, 179, 182, 271, 283, 298, 306, 311, 348, 352, 356, 366, 370, 376, 384, 387, 403, 414, 417, 451, 453, 525, 529, 560, 570, 575, 616, 621, 718, 778, 795], "q = (1/2, 1/2, 1/2)": [-92, -57, 69, 73, 95, 104, 104, 111, 115, 116, 126, 133, 177, 188, 193, 216, 254, 264, 266, 288, 293, 303, 312, 322, 329, 359, 366, 401, 404, 409, 416, 431, 436, 462, 472, 492, 533, 562, 567, 574, 618, 618, 754, 757, 792], "q = (1, 0, 0) ≡ (0, 1, 0)": [-75, 58, 58, 60, 73, 77, 88, 108, 119, 131, 134, 135, 166, 180, 190, 202, 234, 242, 247, 272, 272, 273, 286, 302, 304, 307, 313, 319, 361, 364, 372, 429, 431, 464, 473, 488, 523, 544, 575, 579, 588, 624, 732, 736, 761], "q = (1/2, 1/2, 0)": [60, 64, 67, 84, 98, 103, 132, 143, 160, 171, 174, 175, 181, 185, 185, 222, 222, 238, 249, 267, 274, 277, 279, 283, 307, 312, 330, 340, 349, 351, 354, 373, 384, 484, 499, 514, 523, 554, 580, 581, 583, 584, 719, 736, 740]}, "dispersion_cm-1": {"(ζ, 0, 0)": {"ζ = 0": [0, 0, 0, 65, 65, 74, 86, 99, 102, 127, 135, 143, 178, 181, 187, 228, 230, 239, 241, 242, 262, 283, 283, 287, 289, 309, 337, 346, 348, 381, 385, 400, 402, 456, 481, 489, 523, 571, 578, 579, 588, 602, 705, 749, 756], "ζ = 1/2*": [60, 64, 69, 86, 90, 103, 131, 146, 162, 167, 173, 173, 174, 181, 201, 227, 236, 238, 238, 257, 266, 277, 281, 286, 307, 323, 325, 343, 346, 351, 354, 369, 387, 481, 506, 510, 523, 559, 570, 583, 584, 585, 720, 728, 747], "ζ = 1": [-75, 58, 58, 60, 73, 77, 88, 108, 119, 131, 134, 135, 166, 180, 190, 202, 234, 242, 247, 272, 272, 273, 286, 302, 304, 307, 313, 319, 361, 364, 372, 429, 431, 464, 473, 488, 523, 544, 575, 579, 588, 624, 732, 736, 761]}, "(0, ζ, 0)": {"ζ = 0": [0, 0, 0, 50, 65, 73, 74, 86, 120, 127, 143, 143, 178, 186, 187, 228, 230, 240, 242, 247, 262, 283, 283, 287, 289, 309, 346, 348, 353, 379, 385, 400, 411, 449, 481, 494, 523, 541, 578, 579, 588, 625, 704, 749, 756], "ζ = 1/2*": [-43, 38, 40, 63, 71, 75, 76, 86, 117, 128, 137, 141, 180, 183, 187, 208, 233, 244, 245, 265, 271, 274, 282, 288, 290, 311, 328, 346, 357, 357, 385, 415, 423, 456, 476, 493, 523, 543, 576, 579, 588, 625, 714, 746, 759], "ζ = 1": [-75, 58, 58, 60, 73, 77, 88, 108, 119, 131, 134, 135, 166, 180, 190, 202, 234, 242, 247, 272, 272, 273, 286, 302, 304, 307, 313, 319, 361, 364, 372, 429, 431, 464, 473, 488, 523, 544, 575, 579, 588, 624, 732, 736, 761]}, "(0, 0, ζ)": {"ζ = 0": [0, 0, 0, 50, 65, 73, 86, 89, 99, 135, 143, 143, 170, 178, 201, 228, 230, 239, 240, 262, 283, 283, 287, 287, 289, 309, 337, 346, 353, 381, 385, 400, 411, 447, 481, 489, 536, 541, 571, 578, 579, 625, 709, 749, 756], "ζ = 1/4*": [36, 53, 57, 65, 76, 103, 105, 112, 112, 116, 133, 147, 149, 170, 177, 180, 199, 239, 269, 280, 285, 317, 323, 330, 331, 343, 353, 356, 358, 395, 395, 400, 415, 460, 468, 482, 536, 560, 565, 574, 600, 623, 712, 763, 770], "ζ = 1/2": [-142, 14, 51, 72, 72, 87, 88, 89, 121, 123, 131, 134, 135, 171, 172, 179, 182, 271, 283, 298, 306, 311, 348, 352, 356, 366, 370, 376, 384, 387, 403, 414, 417, 451, 453, 525, 529, 560, 570, 575, 616, 621, 718, 778, 795]}}, "density_of_states": {"bin_width_cm-1": 40, "percent_of_modes": [0, 6, 11, 8, 6, 6, 6, 7, 9, 8, 5, 3, 3, 4, 7, 3, 0, 1, 4, 2], "percent_imaginary": 1.7}, "mean_frequency_cm-1": null, "zero_point_energy_meV_per_atom": null, "vibrational_entropy_J_per_K_mol_atoms": null, "isochoric_heat_capacity_J_per_K_mol_atoms": null}, "structure": {"cell": {"a": 5.571, "b": 16.546, "c": 3.916}, "sites": [["Ba", "2a", 0, 0, 0], ["La", "4i", 0, 0.329, 0], ["Cr", "4j", 0, 0.1672, 0.5], ["Ti", "2c", 0.5, 0, 0.5], ["O", "2b", 0.5, 0, 0], ["O", "4f", 0.25, 0.25, 0.5], ["O", "4i", 0, 0.1738, 0], ["O", "8q", 0.2375, 0.4135, 0.5]], "relaxed_in": "r²SCAN+U (U = 1 eV on Cr and 1.4 eV on Ti)", "starting_structure": "a calculated one from the Materials Project"}, "ground_state": {"method": "r²SCAN+U", "program": "our DFT code", "energy_above_hull_meV_per_atom": 19, "magnetic_order": "antiferromagnetic"}, "notes_on_the_results": {"notes": ["There are imaginary modes at 4 of the 6 wavevectors that were calculated. The lowest calculated mode is 152i cm⁻¹ at q = (1, 0, 1/2) ≡ (0, 1, 1/2). It has 99% of its kinetic energy on O. O moves furthest. So the crystal would distort at 0 K, unless zero-point motion prevents it. Heat can make such a structure stable, which harmonic phonons can't show.", "The optical frequencies at Γ are without the shift of the longitudinal modes, which takes none above the highest.", "The sums over the modes don't count as values, since they need every mode to be real. With every imaginary mode, which is 1.7% of all, taken as a real one of the same size, the sums over the zone give a mean frequency of 326 cm⁻¹, a zero-point energy of 60.6 meV per atom, and at 298 K an entropy of 22.3 and a heat capacity of 19.8 J/(K·mol of atoms). The lowest gap in the spectrum runs from 625 to 704 cm⁻¹.", "The forces are those of its calculated antiferromagnetic order at 0 K."]}, "run_times": {"this_property": ["Our DFT code, r²SCAN+U single point, 75 runs (spin-polarised): from 24 s (30 atoms, 72 k-points) to 2.4 min (60 atoms, 36 k-points) on 16 vCPUs (AMD EPYC), summing to 1.9 h.", "Our DFT code, PBEsol+U single point (30 atoms, 24 k-points, spin-polarised): 23 s on 4 vCPUs (AMD EPYC).", "Our DFT code, PBEsol+U single point (30 atoms, 120 k-points, spin-polarised): 20 s on 16 vCPUs (AMD EPYC).", "Our DFT code, PBEsol+U relaxation (30 atoms, 24 k-points, spin-polarised, 8 steps): 17 s on 16 vCPUs (AMD EPYC).", "Our DFT code, PBEsol+U single point with band energies, 2 runs (30 atoms, 120 k-points, spin-polarised): 24 s (bands at 15 k-points) and 34 s (bands at 52 k-points) on 16 vCPUs (AMD EPYC).", "Our DFT code, PBEsol+U DFPT permittivity and Born charges with their ground state (30 atoms, 48 k-points, further k-points of its own for the field's response, spin-polarised): 2.8 min on 16 vCPUs (AMD EPYC).", "phonopy, phonon spectrum and thermal properties from given force constants (15 atoms): 11 s on 4 vCPUs (Intel Xeon).", "phonopy, phonon density of states from given force constants (15 atoms): 4 s on 4 vCPUs (Intel Xeon).", "phonopy, phonon dispersion from given force constants (15 atoms): 1 s on 4 vCPUs (Intel Xeon).", "Together these used 32 vCPU-hours."]}}